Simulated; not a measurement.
{"formula": "CuPdSbS3", "space_group": "P2_12_12_1", "property": "point defect", "of": {"defect": "Cu on Pd's site"}, "method": {"name": "HSE06 supercell at one k-point, with the atoms held where r²SCAN left them after a search in PBEsol, and corrected for its size", "program": "VASP 6.6.1, with our DFT code for the band gap and the permittivities, and pydefect 0.10.1 for the correction"}, "notes": ["Charges from +1 to −3 were calculated, in a supercell of 96 atoms whose images lie 12.6 Å apart. There, at one mean-value k-point, away from Γ, VASP relaxed 13 defect structures with PBEsol, and then, with r²SCAN, the best at each charge that the defect held. A relaxation stops, often at its first step in the second functional, once it is predicted to gain under 4 meV more in the first or 8 meV in the second, and that gain is counted. One that runs out of steps may have up to 50 meV left. The size correction (after Kumagai and Oba) uses a static permittivity of 20 to 29 by axis.", "Where Cu has a partly filled d or f shell, its levels are less sure, since its structures and spins come from semilocal functionals, and a hybrid too can misplace such a shell.", "Each charge's spin was chosen at a k-point that splits degenerate levels, and in PBEsol unless another came close there, so a higher one may be the true one. Only the nearest neighbours are listed, so longer bonds may be left out.", "The remaining notes are on the crystal's structure and ground state.", "r²SCAN puts Cu's and Ag's filled d levels too high, so such a compound's gap is typically 0.6 to 1.1 eV too narrow, and can close."], "structure": {"cell": {"a": 5.013, "b": 7.557, "c": 12.714}, "sites": [["Cu", "4a", 0.0266, 0.1184, 0.4361], ["Pd", "4a", 0.0059, 0.6303, 0.7508], ["Sb", "4a", 0.0417, 0.1241, 0.1278], ["S", "4a", 0.2203, 0.1284, 0.9134], ["S", "4a", 0.2284, 0.6295, 0.9161], ["S", "4a", 0.2491, 0.379, 0.7054]], "relaxed_in": "r²SCAN", "starting_structure": "a calculated one from the Open Quantum Materials Database"}, "values": {"host_band_gap_eV": 1.34, "stable_charges": [1, 0, -1], "transition_levels": [{"charges": "+1/0", "above_valence_band_eV": 0.14, "below_conduction_band_eV": 1.21}, {"charges": "0/-1", "above_valence_band_eV": 1.03, "below_conduction_band_eV": 0.31}]}, "ground_state": {"method": "r²SCAN", "program": "our DFT code", "energy_above_hull_meV_per_atom": 0, "magnetic_order": "none"}, "notes_on_the_results": {"notes": ["VASP then ran HSE06 on four of the defect's structures and on the perfect cell, with the atoms held. Those are the states that were stable in r²SCAN or might become so, with any other spin that lay lowest in PBEsol but that neither of the two could hold, and the hybrid hasn't tested any other charge. The valence-band top is the perfect cell's highest level, moved by r²SCAN's step from its k-point to the true top, and the gap of 1.3 eV is HSE06's by our DFT code. These values leave out spin–orbit coupling, which narrows the ground state's gap by 0.03 eV.", "As the Fermi level rises through the gap, the defect's charge goes from +1 to 0, then −1. (+1/0) lies 0.14 eV above the valence-band top and 1.21 eV below the conduction-band bottom. (0/−1) lies 1.03 eV above the valence-band top and 0.31 eV below the conduction-band bottom.", "Counting from the valence-band top, the study from r²SCAN's energies, in the same gap, has (+1/0) at 0.56 eV; (0/−1) at 1.05 eV.", "At a charge of −1, it has 4 S at 2.29 to 2.42 Å, where Pd had 4 S at 2.33 to 2.38 Å. At a charge of 0, with one unpaired electron and 42% of the atoms' spin on one Cu, it has 4 S at 2.29 to 2.40 Å, where Pd had 4 S at 2.33 to 2.38 Å. At a charge of +1, it has 4 S at 2.27 to 2.35 Å, where Pd had 4 S at 2.33 to 2.38 Å."], "on_the_method": {"known_error": "This sort of defect wasn't checked systematically, but donors' levels deeper than 0.1 eV were 0.3 eV from measured ones on average, and anion vacancies' 0.5 eV."}}, "run_times": {"this_property": ["Our DFT code, r²SCAN single point (24 atoms, 24 k-points): 25 s on 4 vCPUs (Intel Xeon 6975P-C).", "Our DFT code, HSE06 single point with band energies (24 atoms, 54 k-points, bands at 3 k-points): 5.2 min on 32 vCPUs (Intel Xeon).", "Our DFT code, r²SCAN single point with band energies (24 atoms, 48 k-points, bands at 4 k-points): 47 s on 4 vCPUs (Intel Xeon).", "Our DFT code, r²SCAN DFPT Γ-point phonons, permittivity and Born charges with their ground state (24 atoms, 96 k-points, further k-points of its own for the field's response): 9.1 min on 16 vCPUs (Intel Xeon).", "pydefect, finite-size charge corrections, 22 runs: 2 to 4 s each on 4 vCPUs, summing to 53 s.", "Its runs, timed or not, include those on the perfect crystal, and the semilocal search for the defect's structures."]}}